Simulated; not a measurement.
{"formula": "Na2CuSiS4", "space_group": "I-4", "property": "electric field gradients and quadrupole couplings", "method": {"name": "r²SCAN", "program": "dft", "known_error": "In our tests on 74 crystals, none a known magnet or with a U, 83 quadrupole couplings lay typically 10% from the measured ones, but small ones can be far off, and in four salts with nearly degenerate d orbitals Fe's Mössbauer splittings were mostly 1.6 to 3 times too large."}, "notes": ["The gradients are for atoms at rest. Vzz is the tensor's principal value of largest size. A coupling is the size of eQVzz/h, for the isotope's tabulated quadrupole moment Q (Stone, IAEA, INDC(NDS)-0833, 2021). A site's number counts its element's sites in the structure's order.", "The gradients are those of the magnetic state, whose order, uneven filling of the orbitals or slight distortion can give a site a gradient or an asymmetry that the structure's symmetry forbids. Where it makes a site's atoms differ, the largest is given. An NQR line leaves out the hyperfine field of that order, which would split it.", "The remaining notes are on the crystal's structure and ground state.", "r²SCAN can choose the wrong magnetic order, or give one to a crystal that really has none."], "caution": "The crystal's structure or ground state is in some doubt; see the notes after the results.", "structure": {"cell": {"a": 6.546, "c": 7.656}, "sites": [["Na", "2a", 0, 0, 0], ["Na", "2c", 0, 0.5, 0.25], ["Cu", "2b", 0, 0, 0.5], ["Si", "2d", 0, 0.5, 0.75], ["S", "8g", 0.169, 0.2791, 0.6048]], "relaxed_in": "r²SCAN", "starting_structure": "a calculated one from the Open Quantum Materials Database"}, "values": {"sites": {"Na1": {"Vzz_1e21_V_per_m2": 1.49, "asymmetry": 0.0, "isotope": "23Na", "quadrupole_coupling_size_MHz": 3.75, "highest_NQR_line_MHz": 1.88}, "Na2": {"Vzz_1e21_V_per_m2": 0.196, "asymmetry": 0.0, "isotope": "23Na", "quadrupole_coupling_size_MHz": 0.492, "highest_NQR_line_MHz": 0.246}, "Cu": {"Vzz_1e21_V_per_m2": -7.98, "asymmetry": 0.0, "Vzz_axis": "along c", "isotope": "63Cu", "quadrupole_coupling_size_MHz": 42.4, "highest_NQR_line_MHz": 21.2}, "Si": {"Vzz_1e21_V_per_m2": 1.14, "asymmetry": 0.0}, "S": {"Vzz_1e21_V_per_m2": 10.4, "asymmetry": 0.55, "isotope": "33S", "quadrupole_coupling_size_MHz": 17.5, "highest_NQR_line_MHz": 9.16}}}, "ground_state": {"method": "r²SCAN", "program": "dft", "energy_above_hull_meV_per_atom": 42, "magnetic_order": "ferromagnetic"}, "notes_on_the_results": {"notes": ["By Löwdin's projections, Cu's d orbitals hold 9.55 electrons, and dxy + dx²−y² − (dxz + dyz)/2 − dz² is −0.37, with z along the axis of Vzz. These counts move charge from anions to cations, so they compare only between sites with like neighbours, and to about 0.03 electron. A positive imbalance makes Vzz more positive, but uneven p orbitals, which aren't counted, often outweigh it.", "The remaining notes are on the crystal's structure and ground state.", "Without a U, the gap in r²SCAN of a compound with moments on an open d shell can be several times too narrow."]}, "run_times": {"this_property": ["r²SCAN single point with electric field gradients (8 atoms, 256 k-points, spin-polarised): 58 s on 4 vCPUs (Intel Xeon).", "r²SCAN single point (8 atoms, 256 k-points, spin-polarised): 37 s on 4 vCPUs (Intel Xeon).", "Together these used 6.3 vCPU-minutes."]}}